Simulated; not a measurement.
{"film": "amorphous Ga–Zn oxide (Ga:Zn = 2:1)", "defect": "two H in an oxygen vacancy", "method": "Plane-wave PAW DFT in VASP 6.6.1, with the potentials In_d, Ga_d_GW, Zn, O and H, at 450 eV, in a periodic amorphous cell of about 72 metal atoms, made self-consistent at the one k-point (¼, ¼, ¼). Each run begins with a rough one in PBEsol, which in a charged cell gives a BRMIX warning, as it starts from neutral atoms. Every run is a single point at a structure that r²SCAN relaxed in our DFT code, in a cell that a learned potential had quenched. A defect's structure is a minimum from a search about one site. It needn't be the lowest there, nor its charge the stable one. The cell has one defect for about 100 O, and a uniform background cancels any charge. Its O are matched to the perfect film's by the least movement, which also names any vacant site, and a distance from the defect is from the nearest of that site and its H. r²SCAN and LAK are meta-GGAs, and HSE06 is a screened hybrid. A quadrupole coupling, as NMR sees it, is C_Q = eQV_zz/h, where V_zz is the largest principal value in size of the electric field gradient at the nucleus, with the atoms at rest and no spin. η is that tensor's asymmetry, from 0 to 1, and near 1 the sign of C_Q means little. Q is 2.85783 for ²H, −25.58 for ¹⁷O, 772 for ¹¹⁵In, 107 for ⁷¹Ga and 122 for ⁶⁷Zn, in mb (Pyykkö, Mol. Phys. 116, 1328, 2018), the last good to 8%. The cores are frozen, so their polarisation is left out. The atoms described are any H, any hydroxyl's O, the nearest metal to any H on metal and, where electrons are trapped, the nearby metal or pair of metals whose spheres gain most s electrons in r²SCAN. Beside an H, those must also match the metals that hold the electrons in our DFT code. If that leaves no O or no metal, the most changed one is added, which is that within 4 Å whose 1s level the defect moves most, up or down. In, Ga and Zn count as bonded to O within 2.65, 2.35 and 2.5 Å, and to H within 2.45, 2.2 and 2.25, and H to O within 1.3.", "film's_making": "The film is modelled by 8 cubic, periodic and stoichiometric cells of 168 atoms, with no surface and no hydrogen of their own. A learned potential cooled each from a melt, at 10 K/ps from 1,900 to 700 K, at no pressure. r²SCAN relaxed the cells to zero pressure, though a cube keeps a shear stress of about 1 GPa, and aged them: it put a vacancy (neutral, and +2) or a proton at each O, or a hydride beside each metal atom, relaxed, undid that and relaxed again, and kept any form that was over 0.04 eV lower with no O–O or metal–metal bond. A wider search can still find lower ones. A sputtered or ALD film isn't made so, and its structure may differ.", "known_errors": "Against PySCF's r²SCAN with all electrons in 11 small molecules, the gradients at In, Ga and Zn were on average 10 to 12% too small with the usual potentials, and 2 to 4% with semicore ones, which free the next s and p shells. With either they were about 4% too small at O, and 3% too large at H. In four cells of amorphous InGaZnO₄, semicore potentials raised In's by 10%, Ga's by 9% and Zn's by 4%. No value here is corrected for that. In five defects' cells with the usual potentials, a cutoff of 600 eV or four k-points moved an element's in r²SCAN by under 1% on average. No larger cell was tried, and no second code has repeated a film.", "lab_check": "Against seven measured couplings of Zn, Ga and O in crystalline oxides and hydroxides, r²SCAN's median miss was 20%, which misses our bar of 15%, LAK's 20% and HSE06's 18%. r²SCAN's were 20 to 26% too small at three Ga, 43% at the one Zn, and up to 17% too large at three O. With semicore potentials, which we tried afterwards, its median miss was 18%. We found none at In or H, or in a film.", "series": "Quadrupole couplings: pairs of H in oxygen vacancies in amorphous Ga–Zn oxide (Ga:Zn = 2:1)", "cell": {"name": "cell 2, site 156", "atoms_with_no_defect": "Ga48 Zn24 O96", "side_Å": 12.77, "film's_density_g/cm³": 5.08}, "charge": "0", "hydrogen_is": "two H on metals", "metals_about_the_vacant_site_in_the_perfect_film": "Ga3", "atoms_within_4_Å_of_the_defect_or_described_below,_by_their_numbers_in_this_cell,_xyz_in_Å": "the vacant site: 0.20 -0.70 0.03; H 167: 0.00 0.00 0.00; H 168: -0.21 0.73 2.53; Ga 12: 1.11 1.52 2.79; Ga 37: -1.36 -0.77 -0.18; Ga 44: -2.02 1.21 2.51; O 152: -0.53 -2.52 -0.62; Ga 38: 1.10 -2.10 -1.42; O 150: 2.44 -1.05 -0.69; O 79: -1.30 2.88 2.20; O 146: -2.05 0.15 4.04; O 139: -0.20 -1.73 2.69; Zn 56: 0.31 2.47 -0.16; O 125: 2.25 0.08 2.46; Zn 60: -0.54 -1.02 4.56; O 96: -2.47 -0.16 1.23; O 76: 1.49 1.71 -1.62; O 164: 0.99 0.10 5.03; O 147: -2.25 -0.26 -1.73; O 131: -1.58 2.33 -0.53; O 99: 1.71 2.48 1.22; Ga 5: 1.61 -1.64 2.61; O 116: 1.35 3.00 3.85; O 80: 1.06 -1.26 -3.07; Ga 16: 2.88 0.49 -1.53; Ga 26: -2.11 1.55 -2.13; O 130: 2.49 -2.73 1.50; Ga 39: -1.49 -3.00 2.43; O 100: -2.61 -3.01 0.95; Zn 70: 3.85 -1.61 0.64; O 134: -3.71 2.07 1.78; Ga 2: -1.37 -4.20 -0.08; Ga 31: -2.50 3.32 0.76; O 122: 2.14 -3.68 -1.59; Ga 9: -3.41 -1.12 4.04", "nuclei": [{"nucleus": "²H of atom 167", "is": "an H on metal", "neighbours_(and_how_many_O_each_metal_has)": "Ga at 1.57 Å (3 O); nearest O at 2.65 and 2.75 Å", "C_Q_MHz": {"r²SCAN": 0.071, "LAK": 0.074, "HSE06": 0.071}, "η": {"r²SCAN": 0.08, "LAK": 0.09, "HSE06": 0.08}}, {"nucleus": "²H of atom 168", "is": "an H on metal", "neighbours_(and_how_many_O_each_metal_has)": "Ga at 1.56 Å (3 O), Ga at 1.87 Å (4 O); nearest O at 2.43 and 2.45 Å", "C_Q_MHz": {"r²SCAN": 0.092, "LAK": 0.095, "HSE06": 0.094}, "η": {"r²SCAN": 0.16, "LAK": 0.17, "HSE06": 0.16}}, {"nucleus": "¹⁷O of atom 152", "is": "the most changed O within 4 Å", "neighbours_(and_how_many_O_each_metal_has)": "Ga at 1.86 Å (4 O), Ga at 1.95 Å (5 O), Ga at 1.99 Å (3 O)", "from_the_defect_Å": 2.07, "in_the_perfect_film": "Ga at 1.85 Å (5 O), Ga at 1.94 Å (5 O), Ga at 1.97 Å (5 O)", "moved_from_there_Å": 0.5, "in_the_perfect_film_in_r²SCAN": {"C_Q_MHz": 5.13, "η": 0.55}, "C_Q_MHz": {"r²SCAN": 6.18, "LAK": 5.75, "HSE06": 6.43}, "η": {"r²SCAN": 0.35, "LAK": 0.34, "HSE06": 0.35}}, {"nucleus": "⁷¹Ga of atom 37", "is": "the nearest metal to an H on metal", "neighbours": "O at 1.86, 1.90 and 1.99 Å; H at 1.57 Å; nearest metal Ga at 3.06 Å", "from_the_defect_Å": 1.57, "in_the_perfect_film": "O at 1.87, 1.92, 1.94, 1.97 and 2.18 Å; nearest metal Ga at 2.94 Å", "moved_from_there_Å": 0.56, "in_the_perfect_film_in_r²SCAN": {"C_Q_MHz": 13.7, "η": 0.94}, "C_Q_MHz": {"r²SCAN": -21.7, "LAK": -21.6, "HSE06": -22.1}, "η": {"r²SCAN": 0.86, "LAK": 0.87, "HSE06": 0.85}}, {"nucleus": "⁷¹Ga of atom 12", "is": "the nearest metal to an H on metal", "neighbours": "O at 1.83, 1.87 and 1.94 Å; H at 1.56 Å; nearest metal Zn at 2.85 Å", "from_the_defect_Å": 1.56, "in_the_perfect_film": "O at 1.82, 1.82, 1.85 and 1.93 Å; nearest metal Zn at 2.81 Å", "moved_from_there_Å": 0.23, "in_the_perfect_film_in_r²SCAN": {"C_Q_MHz": 23.1, "η": 0.85}, "C_Q_MHz": {"r²SCAN": 26.3, "LAK": 26.5, "HSE06": 26.9}, "η": {"r²SCAN": 0.81, "LAK": 0.81, "HSE06": 0.82}}], "other_atoms_within_4_Å": {"columns": "the atom (and its neighbours), its distance from the defect in Å, C_Q in MHz in the perfect film in r²SCAN, the same here in r²SCAN, LAK and HSE06, and η here in r²SCAN", "rows": ["Ga 44 (4 O and 1 H, was 4 O) 1.87 16.3 -26.4 -26.6 -27.6 0.92", "Ga 38 (4 O, was 5 O) 2.21 -10.0 13.7 13.7 14.1 0.95", "O 150 (Ga2Zn) 2.38 3.84 4.94 4.63 5.11 0.62", "O 79 (Ga2Zn) 2.43 4.27 -3.48 3.27 -3.61 0.98", "O 146 (Ga2Zn) 2.45 4.84 4.93 4.73 5.04 0.83", "O 139 (Ga2Zn) 2.46 5.12 -5.44 -5.19 -5.60 0.61", "Zn 56 (4 O, was 5 O) 2.49 -15.4 -21.2 -21.5 -22.0 0.32", "O 125 (Ga3) 2.55 6.30 5.02 4.72 5.19 0.52", "Zn 60 (4 O) 2.70 18.3 16.9 17.3 17.1 0.17", "O 96 (Ga3) 2.75 6.08 5.53 5.24 5.70 0.28", "O 76 (Ga2Zn) 2.79 5.00 4.85 4.54 5.01 0.11", "O 164 (Ga2Zn) 2.85 2.95 3.18 3.01 3.28 0.19", "O 147 (Ga2Zn) 2.85 5.73 5.37 4.97 5.56 0.33", "O 131 (Ga2Zn) 2.86 6.26 5.79 5.49 5.91 0.36", "O 99 (Ga2Zn2) 2.91 -2.50 -2.95 -2.86 -3.07 0.80", "Ga 5 (4 O) 2.99 -14.6 21.9 22.1 22.8 0.53", "O 116 (Ga2Zn) 3.06 5.38 5.34 5.03 5.50 0.95", "O 80 (Ga3) 3.27 4.64 4.64 4.31 4.81 0.61", "Ga 16 (4 O) 3.30 -14.9 -13.4 -13.4 -14.0 0.36", "Ga 26 (4 O) 3.38 11.4 -13.3 -13.4 -14.1 0.82", "O 130 (GaZn2) 3.39 -3.93 2.86 2.67 2.98 0.78", "Ga 39 (4 O) 3.73 19.0 23.2 23.1 23.8 0.42", "O 100 (Ga3, was Ga4) 3.75 3.41 4.63 4.40 4.75 0.53", "Zn 70 (4 O) 3.81 28.4 21.8 22.1 22.1 0.29", "O 134 (Ga4, was Ga2) 3.82 4.55 3.48 3.31 3.60 0.67", "Ga 2 (5 O) 3.84 -20.3 17.4 17.4 18.0 0.81", "Ga 31 (5 O, was 4 O) 3.88 22.3 -10.7 -10.6 -11.0 0.68", "O 122 (Ga3) 3.91 5.78 5.86 5.41 6.10 0.24", "Ga 9 (4 O) 4.00 -13.8 -15.0 -15.1 -15.7 0.43"]}, "run_times": ["r²SCAN ground state, with core levels and field gradients, in VASP, 2 runs (168 to 169 atoms): 451 to 652 s each on 16 vCPUs (Intel Xeon).", "LAK ground state, with core levels and field gradients, in VASP (169 atoms): 712 s on 16 vCPUs (Intel Xeon).", "HSE06 ground state, with core levels and field gradients, in VASP (169 atoms): 3,909 s on 16 vCPUs (Intel Xeon)."]}